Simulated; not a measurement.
{"formula": "NaMg2TcN4", "space_group": "Pmn2_1", "property": "effective masses", "method": {"name": "r²SCAN without spin–orbit coupling or phonons, as the bare bands' conductivity masses, averaged over each edge's carriers at 300 K", "program": "The DFT code and BoltzTraP2 26.3.1", "known_error": "We have no test on bands as narrow as its holes', whose masses depend strongly on the functional, and whose real carriers often hop as small polarons, while in our tests the electrons' masses of 12 semiconductors were 8% off HSE06's."}, "notes": ["A carrier's mass is the harmonic mean over directions.", "The distance to the next band is the least at one k-point, among the states within 0.1 eV of the edge.", "Coordinates of k are in the reciprocal axes of the conventional cell.", "The remaining notes are on the crystal's structure and ground state.", "The gap in r²SCAN is typically 20 to 30% too narrow, by our tests."], "structure": {"cell": {"a": 7.127, "b": 5.668, "c": 5.356}, "sites": [["Na", "2a", 0, 0.1695, 0], ["Mg", "4b", 0.2454, 0.3241, 0.4852], ["Tc", "2a", 0, 0.8123, 0.4762], ["N", "2a", 0, 0.1275, 0.5431], ["N", "2a", 0, 0.771, 0.1436], ["N", "4b", 0.2049, 0.6717, 0.6011]], "relaxed_in": "r²SCAN", "starting_structure": "a calculated one from the Alexandria database"}, "values": {"electron_mass_mₑ": 1.9, "electron_masses_by_direction_mₑ": {"along a": 1.5, "along c": 1.6, "along b": 3.3}, "electron_density_of_states_mass_mₑ": 3.2, "effective_density_of_conduction_states_at_300_K_per_cm3": 1.4e+20, "conduction_bottom_at": "zone-boundary point k = (0.5, 0.5, 0.5)", "distance_to_the_next_conduction_band_eV": 0.0, "hole_mass_mₑ": 5.3, "hole_masses_by_direction_mₑ": {"along a": 4.4, "along c": 4.8, "along b": 8.0}, "hole_density_of_states_mass_mₑ": 13, "effective_density_of_valence_states_at_300_K_per_cm3": 1.2e+21, "valence_top_at": "near k = (0.29, 0.5, 0.32)", "distance_to_the_next_valence_band_eV": 0.0}, "ground_state": {"method": "r²SCAN", "program": "dft", "energy_above_hull_meV_per_atom": 0, "magnetic_order": "none"}, "notes_on_the_results": {"notes": ["Two bands meet at the conduction bottom, to within 5 meV.", "The valence band comes within 0.02 eV of its top at the zone-boundary point k = (0.5, 0.5, 0.5) too."]}, "run_times": {"this_property": ["r²SCAN single point with band energies, 3 runs (16 atoms, 48 k-points): from 14 s (bands at 25 k-points) to 24 s (bands at 54 k-points) on 4 vCPUs (Intel Xeon), summing to 52 s.", "r²SCAN single point with band energies, 4 runs (16 atoms, 48 k-points): from 9 s (bands at 270 k-points) to 42 s (bands at 320 k-points) on 16 vCPUs, summing to 78 s.", "BoltzTraP2, band interpolation and Boltzmann transport (16 atoms, 8 bands, 562 irreducible k-points): 15 s on 4 vCPUs (AMD EPYC).", "Together these used 25 vCPU-minutes."]}}